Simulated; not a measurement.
{"formula": "Cs2KYF6", "space_group": "Fm-3m", "property": "phonon spectrum", "method": {"name": "harmonic phonons by finite displacements in r²SCAN", "program": "Our DFT code for the forces and phonopy 4.13 for the interpolation, with our own scripts for the force constants and sums", "known_error": "In our tests of r²SCAN, 11 of 136 crystals with a measured structure had an imaginary mode, and in 7 crystals whose lowest mode was at 20i to 73i cm⁻¹, VASP's lay within 9 cm⁻¹ of it."}, "notes": ["The force constants are from frozen waves at 8 distinct wavevectors, on a superlattice that is at least 26 Å across.", "The LO–TO splitting is from Born charges and ε∞ found by perturbation theory in our DFT code with r²SCAN.", "The zone's boundary is listed only where a wave doubles the cell.", "The dispersion's lines are in the reciprocal axes of the conventional cell, and run from Γ up to the wave that doubles the primitive cell. At ζ = 0 the longitudinal modes have their shift for that direction.", "A negative frequency is an imaginary one.", "The remaining notes are on the crystal's structure and ground state.", "The gap of a halide in r²SCAN is typically 25 to 35% too narrow, by our tests."], "caution": "Some of these results are doubtful; see the notes after them.", "values": {"has_imaginary_modes": true, "most_imaginary_frequency_cm-1": -47, "most_imaginary_at": "Γ", "highest_frequency_cm-1": 488, "optical_frequencies_at_gamma_cm-1": [-47, -47, -47, 46, 46, 46, 53, 53, 53, 82, 82, 82, 142, 142, 142, 175, 175, 175, 201, 201, 201, 394, 394, 410, 410, 410, 488], "frequencies_at_zone_boundary_cm-1": {"X": [-40, 38, 38, 39, 41, 41, 51, 51, 52, 52, 68, 81, 96, 97, 97, 138, 138, 148, 155, 155, 204, 208, 208, 244, 393, 410, 410, 420, 429, 482], "L": [-26, 23, 23, 38, 38, 44, 44, 46, 53, 66, 66, 73, 103, 103, 104, 159, 160, 160, 169, 169, 174, 174, 210, 210, 397, 397, 406, 406, 468, 484]}, "dispersion_cm-1": {"(ζ, 0, 0)": {"ζ = 0": [-47, -47, -47, 0, 0, 0, 46, 46, 46, 53, 53, 82, 82, 82, 84, 142, 142, 175, 175, 175, 190, 201, 201, 206, 394, 394, 409, 409, 469, 488], "ζ = 1/2": [-44, -11, -11, 28, 28, 43, 44, 44, 53, 53, 53, 89, 89, 89, 107, 140, 140, 162, 166, 166, 190, 205, 205, 219, 393, 399, 410, 410, 458, 485], "ζ = 1": [-40, 38, 38, 39, 41, 41, 51, 51, 52, 52, 68, 81, 96, 97, 97, 138, 138, 148, 155, 155, 204, 208, 208, 244, 393, 410, 410, 420, 429, 482]}, "(ζ, ζ, 0)": {"ζ = 0": [-47, -47, -47, 0, 0, 0, 46, 46, 46, 53, 53, 82, 82, 82, 84, 142, 142, 175, 175, 175, 190, 201, 201, 206, 394, 394, 409, 409, 469, 488], "ζ = 1/2": [-21, 11, 21, 36, 39, 42, 43, 48, 52, 60, 67, 85, 93, 98, 103, 139, 159, 163, 166, 174, 175, 177, 216, 220, 397, 397, 406, 412, 460, 484], "ζ = 1": [-40, 38, 38, 39, 41, 41, 51, 51, 52, 52, 68, 81, 96, 97, 97, 138, 138, 148, 155, 155, 204, 208, 208, 244, 393, 410, 410, 420, 429, 482]}, "(ζ, ζ, ζ)": {"ζ = 0": [-47, -47, -47, 0, 0, 0, 46, 46, 46, 53, 53, 82, 82, 82, 84, 142, 142, 175, 175, 175, 190, 201, 201, 206, 394, 394, 409, 409, 469, 488], "ζ = 1/4": [-39, -30, -30, 30, 30, 44, 45, 45, 46, 59, 59, 78, 89, 92, 92, 149, 149, 170, 170, 171, 192, 192, 198, 208, 395, 395, 408, 408, 468, 486], "ζ = 1/2": [-26, 23, 23, 38, 38, 44, 44, 46, 53, 66, 66, 73, 103, 103, 104, 159, 160, 160, 169, 169, 174, 174, 210, 210, 397, 397, 406, 406, 468, 484]}}, "density_of_states": {"bin_width_cm-1": 25, "percent_of_modes": [3, 19, 10, 10, 3, 6, 11, 6, 6, 2, 0, 0, 0, 0, 0, 5, 8, 1, 2, 3], "percent_imaginary": 4.7}, "mean_frequency_cm-1": null, "zero_point_energy_meV_per_atom": null, "vibrational_entropy_J_per_K_mol_atoms": null, "isochoric_heat_capacity_J_per_K_mol_atoms": null}, "structure": {"cell": {"a": 9.436}, "sites": [["Cs", "8c", 0.25, 0.25, 0.25], ["K", "4a", 0, 0, 0], ["Y", "4b", 0.5, 0.5, 0.5], ["F", "24e", 0.2704, 0, 0]], "relaxed_in": "r²SCAN", "starting_structure": "a measured one from the Crystallography Open Database"}, "ground_state": {"method": "r²SCAN", "program": "our DFT code", "energy_above_hull_meV_per_atom": 0, "magnetic_order": "none"}, "notes_on_the_results": {"notes": ["There are imaginary modes at 7 of the 8 wavevectors that were calculated. The lowest calculated mode is 47i cm⁻¹ at Γ. It has 100% of its kinetic energy on F. F moves furthest. So the crystal would distort at 0 K, unless zero-point motion prevents it. Heat can make such a structure stable, which harmonic phonons can't show.", "The optical frequencies at Γ are without the shift of the longitudinal modes, which takes none above the highest.", "The sums over the modes don't count as values, since they need every mode to be real. With every imaginary mode, which is 4.7% of all, taken as a real one of the same size, the sums over the zone give a mean frequency of 166 cm⁻¹, a zero-point energy of 30.9 meV per atom, and at 298 K an entropy of 41.5 and a heat capacity of 23.0 J/(K·mol of atoms). The lowest gap in the spectrum runs from 107 to 138 cm⁻¹."]}, "run_times": {"this_property": ["Our DFT code, r²SCAN single point, 13 runs: from 7 s (10 atoms, 4×4×4 k-mesh) to 29 s (20 atoms, 32 k-points) on 4 vCPUs (AMD EPYC), summing to 4.5 min.", "Our DFT code, r²SCAN single point, 25 runs (40 atoms, 16 k-points): 15 to 22 s each on 16 vCPUs (AMD EPYC), summing to 7.5 min.", "Our DFT code, r²SCAN DFPT permittivity and Born charges with their ground state (10 atoms, 4×4×4 k-mesh, further k-points of its own for the field's response): 19 s on 4 vCPUs (AMD EPYC).", "phonopy, phonon spectrum and thermal properties from given force constants (10 atoms): 2 s on 4 vCPUs (Intel Xeon).", "phonopy, phonon density of states from given force constants (10 atoms): 3 s on 4 vCPUs (Intel Xeon).", "phonopy, phonon dispersion from given force constants (10 atoms): 2 s on 4 vCPUs (Intel Xeon).", "Together these used 2.3 vCPU-hours."]}}